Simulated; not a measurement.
{"step": "Al(CH3)3I* → Al(CH3)3* + I*", "face": "Al₃Ta(110)", "about": "Part of a network of reactions for the thermal atomic layer deposition of Al3Ta on itself. The slab was cut from the crystal at rev-vdW-DF2's lattice (a = 3.846, c = 8.550 Å), and is 8.1 Å thick, with its lowest 57% of atoms held and Al outermost. In rev-vdW-DF2 it had the lowest surface energy of 23 endings of 9 low-index faces that aren't polar, each in its smallest cell, at chemical potentials midway between those of the film's equilibria with its two neighbouring solids. In rev-vdW-DF2's tests of this slab with Cl, CO and an adatom, a finer k-mesh than the energies' moved an energy of adsorption by up to 0.01 eV (0.7%), a wider cell (where the site was the same) by 0.01 eV (0.6%), and more held layers by 0.04 eV (2.3%), where the percentages are of those energies' mean size.", "method": "Plane-wave PAW DFT in our DFT code. rev-vdW-DF2 made the structures and vibrations, from starts that learned potentials proposed, and r²SCAN+rVV10, optB88-vdW and RPBE are single points on those structures. optB88-vdW is close kin to rev-vdW-DF2, so their agreement shows little, and RPBE has no dispersion, so it binds large fragments too weakly. A star marks what is adsorbed. Each fragment is alone in its cell on a clean face, where a film that grows is crowded and rough. Energies are electronic, with no zero-point energy unless they say so. The slab is Al66Ta18, with its lowest 48 atoms held, in a cell of 1.40 nm² by 27.5 Å, with a dipole correction. Its k-mesh is 2×2 shifted for structures and 3×3 for energies, which are extrapolated from a Gaussian smearing of 0.2 eV. Each energy had a search for lower electronic states. rev-vdW-DF2's also tested for a magnet, and the other methods have spin only where it found one. Wavenumbers are with the slab held still, so by the reduced mass the stretch of a bond to one of its atoms is too low, by up to about half where that atom is much the lighter. Reactants and products are each at their lowest found, and apart, from runs that aren't among those timed here. For a metal complex that any cycle doses, a whole silane, H2, O2, O3 and N2O, that is only among the forms in which it lands from the gas. Atoms count as bonded within 1.22 times the sum of their covalent radii plus 0.1 Å, and hollows of different stacking aren't told apart.", "search": "The learned potential PET-MAD began 18 scans and 40 guesses with the bonds half made, and refined the lowest, which it also tried at 24 other places. Another learned potential climbed from 32 copies of the lowest tops. DFT tried 3 of the lowest paths, and a lower one may exist. Moves between sites and conformers are taken to be faster than the step. One calculator jumped between all these structures, which is the likely cause of any warning on its trajectory's energy.", "known_errors": ["Against 15 barriers of small molecules on Ru, Rh, Ir and NiAl, derived from measurements (three are those of functionals that match molecular beams, one of them RPBE), the mean absolute error was 0.41 eV (46% of the mean size) in rev-vdW-DF2, 0.50 (55%) in r²SCAN+rVV10, 0.35 (39%) in optB88-vdW and 0.16 (18%) in RPBE. On average rev-vdW-DF2 put the 7 from the gas 0.56 eV (77%) too low, the 5 splittings on the surface 0.29 eV (31%) too low and the 3 recombinations 0.28 eV (22%) too high. In rev-vdW-DF2, 29 differences between them of over 0.2 eV (0.87 on average) were 58% off, and 86% had the right sign. So rev-vdW-DF2 missed our pass mark (0.2 eV and 25%, with differences under 50% off and 85% right in sign). RPBE met it. Trends between faces are barely tested. No measured case had a halogen, a precursor or a large ligand, or was on Mo or a silicide.", "In all 26 whole reactions that were checked against tabulated enthalpies (of metal halides, carbonyls and RuO₄), all four methods put the way from the gaseous precursor to the film too far uphill, by a mean 1.6 to 1.9 eV a molecule (47% to 57% of the mean size). Their spread doesn't show this error, and how it's shared among the steps is unknown.", "A random 162 steps were searched again on PET-MAD alone, about three times as hard and from another seed. In rev-vdW-DF2 its top was over 0.1 eV lower (about 14% of a typical barrier) in 24, and that much higher in 11. Only 10 of the lower ones were converged saddles that lead to the products, and those were at most 0.5 eV lower.", "As a test of the program alone, VASP made r²SCAN+rVV10 single points on the same structures for 1099 steps of smaller fragments without spin. Its barriers differed from our DFT code's by a mean 0.004 eV (0.6% of their mean size), and by at most 0.03."], "outcome": "On the lowest proposed path DFT couldn't converge this step's saddle, so the barrier is only an estimate, which may be too high or too low. The top is no stationary point: DFT relaxed it with its reacting coordinates held where PET-MAD's path was highest, and with springs on any other bond within the adsorbate that was about to part. ", "reaction_energy_eV": {"rev-vdW-DF2": -0.51, "r²SCAN+rVV10": -0.67, "optB88-vdW": -0.36, "RPBE": -0.27, "range": "0.40 eV, 88% of their mean size (0.31 eV without RPBE)", "signs": "agree"}, "in_rev-vdW-DF2": {"apart": {"Al(CH3)3I*": "I to 1 Al", "Al(CH3)3*": "Al to 2 Al and 1 Ta; C to 1 Al (×2)", "I*": "I to 2 Al"}, "at_the_top": {"bonds_to_the_slab_Å": {"I14–Al(s)": [2.82, 2.86]}, "own_bonds_Å": {"Al1–C2": 1.96, "Al1–C6": 1.98, "Al1–C10": 1.97}, "bader_charge_e": -0.77, "bader_charges_e": {"Al1": 2.25, "C2": -0.73, "C6": -0.73, "C10": -0.74, "I14": -0.71}, "work_function_eV": {"clean": 4.01, "with_it": 4.29}, "largest_move_of_a_slab_atom_Å": 0.09, "wavenumbers_cm-1": "22i 23 32 33 42 45 61 72 81 98 100 107 168 172 175 501 531 551 574 621 628 688 724 731 1163 1167 1184 1385 1389 1392 1399 1401 1404 2899 2907 2922 2961 2970 2979 2986 2995 3015", "structure_Å": "Al1 0.00 0.00 4.01; C2 -1.08 -0.49 5.57; H3 -0.47 -0.41 6.49; H4 -1.42 -1.54 5.52; H5 -1.97 0.15 5.71; C6 1.34 -1.30 3.36; H7 2.22 -0.81 2.91; H8 0.93 -1.99 2.60; H9 1.70 -1.93 4.19; C10 -0.09 1.81 3.23; H11 0.84 2.10 2.71; H12 -0.31 2.57 4.01; H13 -0.91 1.88 2.49; I14 -3.57 -0.61 2.55; Al(s) -2.24 -0.29 0.09; Al(s) -4.99 -0.29 0.08"}}, "run_times": ["a search for a fragment's poses with the learned potential PET-MAD (98 atoms): 674 s on 16 vCPUs (AMD EPYC).", "a search for a step's saddles with the learned potential PET-MAD (98 atoms): 1,066 s on 16 vCPUs (AMD EPYC).", "rev-vdW-DF2 search for a saddle and its ends in our DFT code, with the learned potential PET-MAD choosing the steps, 2 runs (98 atoms): 285 to 3,081 s each on 16 vCPUs (AMD EPYC, Intel Xeon).", "rev-vdW-DF2 relaxation of a slab in our DFT code (84 atoms): 35 s on 16 vCPUs (AMD EPYC).", "rev-vdW-DF2 single point on a slab in our DFT code, with a search for lower electronic states, 3 runs (84 to 98 atoms): 17 to 339 s each on 16 vCPUs (AMD EPYC).", "r²SCAN+rVV10 single point on a slab in our DFT code, with a search for lower electronic states, 2 runs (84 to 98 atoms): 101 to 224 s each on 16 vCPUs (AMD EPYC, Intel Xeon).", "optB88-vdW single point on a slab in our DFT code, with a search for lower electronic states, 2 runs (84 to 98 atoms): 38 to 73 s each on 16 vCPUs (AMD EPYC).", "RPBE single point on a slab in our DFT code, with a search for lower electronic states, 2 runs (84 to 98 atoms): 43 to 48 s each on 16 vCPUs (AMD EPYC).", "searches for saddles and their ends with a learned potential, and not DFT (98 atoms): 16 s on one shared H100.", "rev-vdW-DF2 force constants of an adsorbate by finite differences in our DFT code, 3 runs (98 atoms): 471 to 594 s each on 16 vCPUs (AMD EPYC)."]}